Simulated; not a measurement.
{"title": "On bare bixbyite Y₂O₃(111), one Y atom takes 1 acac", "sort": "removal by an acid", "process": "A model of a step in thermal atomic layer etching. Materials and reagents are varied systematically, so this pair needn't be a known or workable etch.", "surface": "bare bixbyite Y₂O₃(111). The reacting atom is one of the top Y atoms, chosen for its low coordination. It starts with 5 O as neighbours.", "notation": "Each energy is that of its equation's right side less the left, so it's negative where energy is released. What isn't in square brackets is a gas. acac is acetylacetonate.", "series": [{"series": "On oxides, a metal atom takes 1 acac", "what_changes": "the surface", "here": "bare bixbyite Y₂O₃(111)"}, {"series": "On the (111) face of a bixbyite oxide, a metal atom takes 1 acac", "what_changes": "the compound", "here": "Y₂O₃"}, {"series": "On bare bixbyite Y₂O₃(111), one Y atom takes 1 of an anionic ligand", "what_changes": "the ligand", "here": "acac"}, {"series": "On bare bixbyite Y₂O₃(111), one Y atom takes one acac after another", "what_changes": "their number", "here": 1}], "method": {"slab": "The slab was cut from the bulk crystal, with 3 trilayers, of which the lowest is held. Its back is bare and relaxed. For this record DFT relaxed all but the 40 held atoms of the slab's 120 (Y₄₈O₇₂), in a periodic cell of 14.97 by 14.97 Å at 120° (1.94 nm²) that is 27.5 Å high.", "dft": "Plane-wave PAW DFT in our DFT code, with a cutoff of 570 eV (around which the plane waves fade out), the Γ point alone, Gaussian smearing of 0.02 eV and a dipole correction. Each gas is one molecule in a box, at the same cutoff. Structures were converged on r²SCAN+rVV10's own forces, to 0.03 eV/Å unless a doubt says otherwise, by our optimiser, in which a learned potential only chooses the next point. Each energy is then a single point with a search for lower electronic states, magnetic ones included. The values in HSE06-D3(BJ), rev-vdW-DF2, RPBE and ωB97M-V are such single points on r²SCAN+rVV10's structures, and not those methods' own minima or saddles. RPBE has no dispersion term, so can put a state that dispersion binds, as it does a large adsorbed molecule, far too high.", "search": "Each changed surface was searched with the potential PET-MAD-S 1.6, learned from r²SCAN without spin, with D3(BJ) added, in 432 relaxations from random starts, short hot dynamics, ligands placed anew, hops of anions and hops of protons. Only forms in which every ligand is whole and bonded to the reacting atom, and no other metal atom has moved by over 1.6 Å, were counted. Those counts include a deeper search, from new starts and with more moves of anions, for the surface with 1 acac on its Y atom and 1 H on its O atoms. Molecules' shapes and spins were searched with the learned potential OrbMol-v2. DFT relaxed the lowest one or few of each, and its own lowest is given. A lower form may exist."}, "known_errors": ["This sort missed our check against whether acetylacetone etches oxide powders continuously, a little or not at all, which tests only an order. Over 9 cases, the energy of an atom's whole removal from one flat face in r²SCAN+rVV10 put 7 of 20 like pairs (35%) in the measured order, where the mark was 75% and chance gives 50%. So these energies alone don't tell which oxides an acid etches. No other acid was tested. Split afterwards, 4 of 6 pairs of one valence were right, but only 3 of the other 14. The likely reason is that these energies lack the entropy of the gas that is used up, and so favour a metal that takes more ligands.", "A search with twice the effort and another seed led DFT to a form of one of the changed surfaces over 0.1 eV lower in 11 of 46 repeated cases (by up to 1.33 eV). Those repeats were made without any deeper search. On halides, slabs with 1.5 to 2.1 times the atoms changed 12 cases' energies by 0.076 eV on average (2.1% of their mean size), and by at most 0.22. VASP, on the same structures and where it found the same total moments, changed 26 cases' energies by 0.035 eV on average (1.3% of their mean size), and by at most 0.18. A finer k-mesh changed 24 cases' energies by 0.007 eV on average (0.2% of their mean size), and by at most 0.08.", "With two or more ligands on the atom, one search alone can miss a far lower form. ", "Molecules and crystals passed our check of the changes between like cases, against measured or tabulated enthalpies, which include the vibrations that these energies lack. r²SCAN+rVV10's mean errors, with their shares of the enthalpies' mean size, were 0.17 eV (5%) for 19 sublimations of halides, 0.10 eV (9%) for 13 gaseous dimers and adducts, 0.31 eV (33%) for 9 gas reactions that each exchange two to four F for Cl (half of it from InF₃ alone) and 0.33 eV (35%) for 4 reactions that form gaseous acetylacetonates. In the first two groups its values mostly lie above the enthalpies. On r²SCAN+rVV10's structures the four shares were 4, 8, 50 and 52% in HSE06-D3(BJ); 11, 10, 39 and 46% in rev-vdW-DF2; 43, 42, 41 and 53% in RPBE; 4, 5, 35 and 24% in ωB97M-V.", "Energies are electronic ones, extrapolated to no smearing, with no zero-point, thermal or entropy terms and no spin–orbit coupling. They hold for this slab and coverage, and the slab's size wasn't varied for this case.", "These are differences between minima. No barrier was calculated, nor any decomposition of the ligands, and each gas is the one written molecule, though some would condense or form larger ones."], "values": [{"quantity": "energy to take up the last ligand from its acid", "definition": "[the starting surface] + Hacac → [the surface with 1 acac on its Y atom and 1 H on its O atoms]", "eV": {"r²SCAN+rVV10": -3.22, "HSE06-D3(BJ)": -3.21, "rev-vdW-DF2": -2.82, "RPBE": -1.63, "ωB97M-V": -3.45}, "agreement": "The 4 methods with dispersion agree on the sign, and span 0.63 eV, or 20% of r²SCAN+rVV10's value. RPBE, without dispersion, has the same sign as r²SCAN+rVV10."}], "notes": ["In the search for the surface with 1 acac on its Y atom and 1 H on its O atoms, the learned potential met a form 0.27 eV below its own lowest, in which a ligand was no longer bonded to the reacting atom, and which DFT didn't calculate. That form was passed over, so the state may be metastable."], "states": {"about": "All of these are r²SCAN+rVV10's, unless a key names another method. An atom's number is its place in the cell, and a bonded neighbour is any atom within about 1.3 times the sum of the covalent radii. A slab's gap and edges are those of the whole thin slab at its k-points, surface states and underside included, so they aren't the material's own. The dipole is the whole cell's, and is positive where its positive end is on top. Numbers differ from state to state. Positions are those of the reacting atom, its ligands and their bonded neighbours, or of the atoms around a vacancy, with the vacuum along +z.", "each": [{"state": "the starting surface", "formula": "Y₄₈O₇₂", "bonded_neighbours_Å": {"Y106": "O115 2.18, O80 2.20, O111 2.24, O109 2.24, O88 2.40"}, "bonds_that_tie_it_to_the_surface_Å": {"Y106": [2.18, 2.2, 2.24, 2.24, 2.4]}, "bader_charges_e": {"Y106": 2.19}, "gap_eV": {"r²SCAN+rVV10": 3.51, "HSE06-D3(BJ)": 4.38}, "band_edges_from_the_vacuum_eV": {"r²SCAN+rVV10": {"highest_filled": -5.7, "lowest_empty": -2.19}, "HSE06-D3(BJ)": {"highest_filled": -6.37, "lowest_empty": -1.99}}, "dipole_e_Å": 0.0, "positions_Å": "O80 9.28 3.36 11.06; O88 9.46 0.75 12.39; Y106 9.36 3.00 13.22; O109 7.29 2.23 13.59; O111 9.39 5.20 13.59; O115 11.37 2.33 13.72"}, {"state": "the surface with 1 acac on its Y atom and 1 H on its O atoms", "formula": "Y₄₈C₅H₈O₇₄", "other_starts_relaxed_by_dft_lie_higher_by_eV": [0.0, 0.0, 0.17], "bonded_neighbours_Å": {"Y106": "O115 2.19, O109 2.22, O80 2.23, O111 2.25, O88 2.43, O128 2.61", "H121": "O118 0.96"}, "bonds_that_tie_it_to_the_surface_Å": {"Y106": [2.19, 2.22, 2.23, 2.25, 2.43]}, "ligands'_bonds_to_metal_atoms_Å": ["acac: O122–Y97 2.41, O122–Y103 2.84, O128–Y99 2.65, O128–Y103 2.85, O128–Y106 2.61"], "rise_from_its_starting_place_Å": 0.02, "bader_charges_e": {"Y106": 2.21, "O122": -1.3, "O128": -1.3, "sum over the ligands": -0.88}, "gap_eV": {"r²SCAN+rVV10": 3.03, "HSE06-D3(BJ)": 4.08}, "band_edges_from_the_vacuum_eV": {"r²SCAN+rVV10": {"highest_filled": -5.17, "lowest_empty": -2.13}, "HSE06-D3(BJ)": {"highest_filled": -5.82, "lowest_empty": -1.75}}, "dipole_e_Å": 0.56, "positions_Å": "O80 9.28 3.38 11.05; O88 9.53 0.76 12.26; Y97 9.69 -3.34 12.87; Y99 7.52 0.04 13.11; Y103 11.37 0.19 13.25; Y106 9.33 2.97 13.25; O109 7.23 2.24 13.39; O111 9.37 5.19 13.61; O115 11.39 2.36 13.70; O118 13.19 -1.08 14.26; H121 13.29 -1.20 15.21; O122 9.76 -1.70 14.63; C123 10.23 -1.60 15.81; C124 10.68 -2.86 16.49; C125 10.36 -0.37 16.49; C126 9.85 0.86 16.01; C127 10.12 2.11 16.78; O128 9.20 0.97 14.93; H129 11.24 -2.68 17.40; H130 11.26 -3.47 15.78; H131 9.79 -3.45 16.75; H132 10.85 -0.38 17.45; H133 10.80 2.72 16.17; H134 10.58 1.94 17.75; H135 9.19 2.67 16.90"}, {"state": "Hacac", "formula": "C₅H₈O₂", "bonded_neighbours_Å": {"H1": "O8 1.03"}, "bader_charges_e": {"H1": 0.65, "O8": -1.2}}]}, "run_times": ["r²SCAN+rVV10 relaxation in our DFT code, with the learned potential PET-MAD choosing the steps, 5 runs (120 to 135 atoms): 65 to 162 s each on 16 vCPUs (AMD EPYC, Intel Xeon).", "r²SCAN+rVV10 single point in our DFT code, with a search for lower electronic states, 5 runs (120 to 135 atoms): 155 to 328 s each on 16 vCPUs (AMD EPYC, Intel Xeon).", "search for low forms with the learned potential PET-MAD and D3(BJ), 4 runs (122 to 135 atoms): 1,667 to 3,117 s each on 16 vCPUs (AMD EPYC).", "search for low forms with the learned potential PET-MAD and D3(BJ) (120 atoms): 2,345 s on 32 vCPUs (AMD EPYC).", "rev-vdW-DF2 single point in our DFT code, with a search for lower electronic states, 2 runs (120 to 135 atoms): 75 to 138 s each on 16 vCPUs (AMD EPYC, Intel Xeon).", "RPBE single point in our DFT code, with a search for lower electronic states, 2 runs (120 to 135 atoms): 60 to 78 s each on 16 vCPUs (AMD EPYC, Intel Xeon).", "HSE06-D3(BJ) single point in our DFT code, with a search for lower electronic states, 2 runs (120 to 135 atoms): 18 to 20 s each on one H200.", "ωB97M-V single point in our DFT code, with a search for lower electronic states, 2 runs (120 to 135 atoms): 44 to 57 s each on one H200.", "search for a molecule's low forms with the learned potential OrbMol-v2 (15 atoms): 105 s on 8 vCPUs (AMD EPYC).", "r²SCAN+rVV10 relaxation of a molecule in our DFT code, with the learned potential OrbMol-v2 choosing the steps (15 atoms): 28 s on 16 vCPUs (AMD EPYC).", "r²SCAN+rVV10 single point of a molecule in our DFT code, with a search for lower electronic states (15 atoms): 48 s on 8 vCPUs (AMD EPYC).", "rev-vdW-DF2 single point of a molecule in our DFT code, with a search for lower electronic states (15 atoms): 30 s on 8 vCPUs (AMD EPYC).", "RPBE single point of a molecule in our DFT code, with a search for lower electronic states (15 atoms): 18 s on 8 vCPUs (AMD EPYC).", "HSE06-D3(BJ) single point of a molecule in our DFT code, with a search for lower electronic states (15 atoms): 13 s on one H200.", "ωB97M-V single point of a molecule in our DFT code, with a search for lower electronic states (15 atoms): 21 s on one H200."]}